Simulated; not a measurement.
{"formula": "RbLiZnPo2", "space_group": "I-4m2", "property": "refractive index and optical absorption", "method": {"name": "r²SCAN+rVV10 by independent particles, moved to HSE06's gap, without excitons, local fields, phonons or spin–orbit coupling", "program": "dft", "known_error": "In our test on PbTe, whose gap spin–orbit coupling nearly closes, this method falsely made it a solar cell of 28% efficiency."}, "notes": ["The onsets share the error of HSE06's gap. We have no test against measurement on compounds of Po or At, and in our tests on 56 of Tl, Pb or Bi, HSE06 without spin–orbit coupling missed the measured gap by 0.5 eV on average, and was usually too wide.", "The remaining notes are on the crystal's structure and ground state.", "Nearly all the compounds of Po from which the hull is built are copies of like elements' compounds, so a missing competing phase is likelier than usual.", "The ground state's two gaps alone don't show whether spin–orbit coupling has inverted the bands.", "Without spin–orbit coupling, the gap in r²SCAN+rVV10 of a compound of Pb, Bi or Po can be far wider than the real one, as it is in PbTe and Bi₂Te₃.", "With spin–orbit coupling a gap in r²SCAN+rVV10 is usually too narrow, unless the bands are inverted, so it needn't be nearer the real one than the gap without."], "caution": "Some of these results are doubtful; see the notes after them.", "values": {"refractive_index_at_long_wavelengths": 2.66, "electronic_permittivity": 7.08, "refractive_index_at_589_nm": 3.02, "refractive_index_at_589_nm_by_polarisation": {"across c": 3.04, "along c": 2.96}, "birefringence_at_long_wavelengths": 0.016, "birefringence_at_589_nm": 0.081, "abbe_number": null, "onset_of_direct_absorption_at_1_per_μm_eV": 1.5, "onset_above_band_gap_eV": 0.07, "onset_of_direct_absorption_at_10_per_μm_eV": 2.44, "direct_absorption_at_589_nm_per_μm": 5.6, "efficiency_of_an_ideal_solar_cell_0.5_μm_thick_by_direct_absorption_percent": 29.9}, "structure": {"cell": {"a": 4.518, "c": 15.294}, "sites": [["Rb", "2a", 0, 0, 0], ["Li", "2c", 0, 0.5, 0.25], ["Zn", "2d", 0, 0.5, 0.75], ["Po", "4e", 0, 0, 0.3592]], "relaxed_in": "r²SCAN+rVV10", "starting_structure": "a guess, made by putting other elements into another crystal's structure, with its cell estimated from like compounds, by learned potentials and a fit to DFT's volumes"}, "ground_state": {"method": "r²SCAN+rVV10", "program": "dft", "energy_above_hull_meV_per_atom": 0, "magnetic_order": "none"}, "notes_on_the_results": {"notes": ["Spin–orbit coupling takes much of HSE06's gap, so this spectrum, which lacks it, may be far from the real one.", "Every transition is moved up by 0.27 eV, which makes the least direct gap 1.44 eV, as in HSE06. That is also its band gap, to within 0.02 eV.", "The transition across r²SCAN+rVV10's least direct gap, at Γ, is allowed: its Kane energy 2|p|²/m is 3.71 eV, as a mean over polarisations (0.00 across c and 11 along c). Another strong transition lies only 0.04 eV higher, and isn't counted.", "The polarisations' onsets lie close together: their spread, from where one reaches 1 per μm to where all do, is 0.06 eV.", "Up to 8 eV, the mean ε₂, smoothed by 0.1 eV, has peaks of 4.3 at 2.7 eV and 12 at 4.8 eV.", "Light of 589 nm lies above the direct gap, so the index there is the real part of a complex one, which we haven't tested and which can change fast with the wavelength. The mean index rises by 0.3014 from 656 to 486 nm, for an Abbe number of 6.7, which doesn't count, since the crystal absorbs at or near those wavelengths.", "Sunlight (AM1.5G) offers 32.0 mA/cm² above the band gap of 1.42 eV, of which a film 500 nm thick on a mirror, with no reflection at its front, absorbs 29.0. With only the radiative loss of a perfect absorber with that gap, a film's efficiency would be 29.9%.", "Spin–orbit coupling, which is left out, narrows the least direct gap by 0.78 eV, and may move the onsets by as much. The absorption at 589 nm could then be much stronger. A solar cell's efficiency could be far from this one."]}, "run_times": {"this_property": ["HSE06 single point with band energies (5 atoms, 147 k-points, bands at 4 k-points): 34 s on 16 vCPUs (Intel Xeon).", "r²SCAN+rVV10 single point with independent-particle optics, 2 runs (5 atoms, 100 k-points): 26 s (1 k-point for the optics, 9 empty bands) and 2.0 min (28 empty bands, k·p interpolation between the k-points) on 4 vCPUs (Intel Xeon).", "Together these used 19 vCPU-minutes."]}}